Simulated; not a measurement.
{"formula": "SrAgIn3", "space_group": "Cmcm", "property": "relaxed structure and formation energy", "method": {"name": "r²SCAN", "program": "dft", "known_error": "On alloys and other crystals with few anions or none in our tests, it missed measured formation enthalpies by 0.05 eV per atom and volumes by 1.5% on average. Its competing phases and elements may have used any of our builds. Put on one zero, their energies agreed within 0.13 meV per atom in nine of ten, but about one magnetic run in fifty ended in another state."}, "notes": ["A learned potential took the relaxation's first steps, and DFT finished it. No distortion of lower symmetry was looked for, except any that an order of spins or orbitals brings, so the crystal may be unstable against one.", "The hull is built from a list of measured and predicted phases of these elements, in the same method. Most of those were relaxed by a learned potential and then loosely by DFT, which in a few left the potential's cell as it was.", "In our tests the cohesive energies of 22 transition metals missed by 0.4 eV per atom on average, and a compound carries its elements' errors in proportion.", "The states at the Fermi level are averaged over about 0.1 eV.", "A label such as In1 counts that element's sites, in the structure's order.", "The formation energy is relative to fcc Sr (ferromagnetic in r²SCAN, unlike the real metal; the moments lower that metal by about 8 meV per Sr atom), fcc Ag and tetragonal In."], "values": {"formation_energy_eV_per_atom": -0.416, "energy_above_hull_meV_per_atom": 0, "cohesive_energy_eV_per_atom": 2.79, "band_gap_eV": 0.0, "states_at_fermi_level_per_eV_per_atom": 0.36, "unenhanced_sommerfeld_coefficient_mJ_per_K2_per_mol_of_atoms": 0.85, "density_g_per_cm3": 6.71, "volume_Å3_per_atom": 26.72, "magnetic_order": "none", "dimensions_of_bonding": 3, "is_polar": false, "nearest_neighbours_Å": {"Ag–In": 2.7, "Sr–In": 3.51}, "neighbours": {"Sr": "12 In at 3.51 to 3.89 Å and 4 Ag (2 at 3.56 and 2 at 3.57 Å)", "Ag": "5 In (1 at 2.70 and 4 at 2.85 Å) and 4 Sr (2 at 3.56 and 2 at 3.57 Å)", "In1": "1 Ag at 2.70 Å, 4 In at 2.97 Å and 4 Sr (2 at 3.51 and 2 at 3.54 Å)", "In2": "2 Ag at 2.85 Å, 6 In at 2.97 to 3.39 Å and 4 Sr (2 at 3.87 and 2 at 3.89 Å) [distorted cuboctahedron]"}, "lowest_mixture_of_other_formulas": [{"formula": "Sr3Ag2In9", "space_group": "Immm", "share_of_atoms": 0.56, "formation_energy_eV_per_atom": -0.434, "structure_is_from": "Alexandria"}, {"formula": "SrAg6In6", "space_group": "Immm", "share_of_atoms": 0.26, "formation_energy_eV_per_atom": -0.208, "structure_is_from": "Alexandria"}, {"formula": "SrIn2", "space_group": "P6_3/mmc", "share_of_atoms": 0.18, "formation_energy_eV_per_atom": -0.621, "structure_is_from": "the Materials Project"}], "energy_above_that_mixture_meV_per_atom": -7}, "structure": {"cell": {"a": 6.564, "b": 12.453, "c": 6.537}, "sites": [["Sr", "4c", 0, 0.2484, 0.25], ["Ag", "4c", 0, 0.6369, 0.25], ["In", "4c", 0, 0.8541, 0.25], ["In", "8e", 0.2579, 0, 0]], "relaxed_in": "r²SCAN", "before_relaxation": {"source": "a calculated one from the Alexandria database", "space_group": "Cmcm", "cell": {"a": 6.661, "b": 12.69, "c": 6.492}, "sites": [["Sr", "4c", 0, 0.249, 0.25], ["Ag", "4c", 0, 0.6385, 0.25], ["In", "4c", 0, 0.8536, 0.25], ["In", "8e", 0.2575, 0, 0]]}}, "notes_on_the_results": {"notes": ["Another structure of this formula, one built by analogy with a form of SrAuIn₃, in space group I4mm, lies 1 meV per atom above the crystal, which counts as a tie, and has nearly the same volume.", "No moments survive from a start with parallel spins."]}, "run_times": {"relaxation_and_ground_state": ["The learned potential PET-MAD, first guess at the structure, which DFT may not use (10 atoms): 16 s on 4 vCPUs (AMD EPYC).", "r²SCAN single point, 4 runs (10 atoms): from 8 s (128 k-points, light settings) to 30 s (320 k-points) on 4 vCPUs (AMD EPYC), summing to 70 s.", "r²SCAN relaxation, 2 runs (10 atoms): 9 s (128 k-points, 4 steps) and 16 s (320 k-points, 5 steps) on 16 vCPUs (AMD EPYC).", "r²SCAN single point with band energies (10 atoms, 180 k-points, bands at 166 k-points): 16 s on 16 vCPUs (AMD EPYC).", "Together these used 17 vCPU-minutes."]}}